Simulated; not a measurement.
{"formula": "U3Co2Si7", "space_group": "Cmmm", "property": "altermagnetism and spin splitting", "method": {"name": "r²SCAN", "program": "dft", "known_error": "Its classing of a given order agreed with a second analysis for all 137 antiferromagnets in our tests, so it is as sure as the calculated order and structure."}, "notes": ["These values belong to the calculated collinear order, which may well not be the real one, and another order would have others.", "The values leave out spin–orbit coupling.", "The remaining notes are on the crystal's structure and ground state.", "A partly filled 5f shell has several states in r²SCAN, and a calculation can end in one that is up to 0.1 eV per atom above the lowest, with another gap and another ranking of the magnetic orders. In our tests, r²SCAN's volumes for metals with moments on uranium ran from 4% too small to 7% too large.", "The moments on uranium are the spins alone, without the orbital moment, which opposes the spin and is usually as large or larger. The real moments on uranium, and their order, may be quite different, and in many such metals they vanish.", "DFT can miss strong correlation in the 5f bands of uranium, so the real states at the Fermi level may be quite different.", "r²SCAN can give a metal moments that are too large, or that the real one lacks, and can choose the wrong order."], "caution": "The crystal's structure or ground state is in some doubt; see the notes after the results.", "structure": {"cell": {"a": 3.961, "b": 24.695, "c": 4.017}, "sites": [["U", "2a", 0, 0, 0], ["U", "4j", 0, 0.3163, 0.5], ["Co", "4i", 0, 0.1289, 0], ["Si", "2c", 0.5, 0, 0.5], ["Si", "4i", 0, 0.2213, 0], ["Si", "4i", 0, 0.4134, 0], ["Si", "4j", 0, 0.0872, 0.5]], "relaxed_in": "r²SCAN", "starting_structure": "a calculated one from the Materials Project"}, "values": {"is_altermagnet": false, "largest_spin_moment_within_a_sphere_μB": 2.16}, "ground_state": {"method": "r²SCAN", "program": "dft", "energy_above_hull_meV_per_atom": 0, "magnetic_order": "antiferromagnetic"}, "notes_on_the_results": {"notes": ["In the calculated order, spins are opposed in all of the U2–U2 pairs at 3.83 Å and in none of the U1–U1 pairs at 3.96 Å. An element's sites are numbered as they come in the structure. The real crystal's pattern can be another.", "It isn't an altermagnet, since a translation takes one spin's atoms to the other's, which makes the two spins' bands the same at every k-point. None of the orders that were searched is one.", "The remaining notes are on the crystal's structure and ground state.", "In its magnetic order, a distortion strains the crystal by up to 0.4% and shifts atoms by up to 0.08 Å, which is averaged out in the structure that is given."]}}